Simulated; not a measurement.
{"formula": "LaIr2Ge2", "space_group": "P4/nmm", "property": "Bader charges", "method": {"name": "r²SCAN, with Bader's analysis of the density", "program": "our DFT code", "known_error": "In our tests on over 100 crystals, our DFT code's and VASP's mean charges of an element differed by 0.01 e in the median, and by about 0.3 e at most, in perchlorates, where our DFT code's match a calculation with all the electrons."}, "notes": ["Sites are numbered by element in the order of the structure's list, and are given only where an element's atoms differ by 0.05 e or more.", "A Bader charge is not an oxidation state: in a salt it's usually smaller, and in an alloy it also counts how the atoms share the space.", "Our own script averages the atoms' charges, and gives any maximum of the density on a bond between two like atoms of a non-metal or metalloid to those atoms.", "Electrons between the atoms, as in an electride, count as an atom's unless the density has a maximum there.", "The values leave out spin–orbit coupling."], "structure": {"origin_choice": 2, "cell": {"a": 4.292, "c": 10.151}, "sites": [["La", "2c", 0.25, 0.25, 0.2562], ["Ir", "2a", 0.75, 0.25, 0], ["Ir", "2c", 0.25, 0.25, 0.6266], ["Ge", "2b", 0.75, 0.25, 0.5], ["Ge", "2c", 0.25, 0.25, 0.8706]], "relaxed_in": "r²SCAN", "starting_structure": "a calculated one from the Materials Project"}, "values": {"mean_charges_e": {"La": 1.64, "Ir": -1.09, "Ge": 0.27}, "charges_of_unlike_sites_e": {"Ir1": -0.86, "Ir2": -1.33}, "mean_basin_volumes_Å3": {"La": 20.1, "Ir": 22.1, "Ge": 14.6}}, "ground_state": {"method": "r²SCAN", "program": "our DFT code", "energy_above_hull_meV_per_atom": 0, "magnetic_order": "none"}, "run_times": {"this_property": ["Our DFT code, r²SCAN single point with Bader charges (10 atoms, 486 k-points): 29 s on 4 vCPUs (AMD EPYC)."]}}